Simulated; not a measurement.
{"formula": "Ti4Mn3Co", "space_group": "Pmmm", "property": "magnetocrystalline anisotropy and orbital moments", "method": {"name": "r²SCAN with spin–orbit coupling, in the projected form, by second variation, summed by tetrahedra", "program": "dft", "known_error": "On 20 ferromagnetic metals in our tests, given their measured structures and orders, it had the measured easy direction for 16 and the anisotropy constant within a factor of two for 10, but another order can reverse its sign. r²SCAN has no unique form for spins that can tilt. On 60 random magnets with small cells, in the DFT code but with smearing, older PAW data and coarser k-meshes, the spin–orbit part in its multicollinear form, which we trust less, differed from the projected form's by a median of 21%, and had the other sign for 6. In the projected form, second variation came within 10% of self-consistent runs for 56 of the 58 of those that had both."}, "notes": ["The anisotropy field is 2K/M, the magnetic hardness is √(K/μ₀M²), and the bound on the energy product is for a coercivity as large as that field.", "The anisotropy is for 0 K, and includes the dipolar energy. We haven't tested the orbital moments against measurements.", "An element's sites are numbered as they come in the structure.", "The remaining notes are on the crystal's structure and ground state.", "r²SCAN puts the magnetic metals Cr, Fe and Co too low in energy beside many of their compounds, so one that has been made can seem unstable, most of all where that element is among its competing phases.", "r²SCAN can give a metal moments that are too large, or that the real one lacks, and can choose the wrong order."], "values": {"anisotropy_constant_MJ_per_m3": 0.015, "anisotropy_energy_meV_per_magnetic_atom": 0.0025, "easy_axis": "c", "hard_axis": "a", "direction_is_clear_of_the_k_point_error": true, "anisotropy_field_T": 0.11, "magnetic_hardness_parameter": 0.4, "bound_on_the_energy_product_kJ_per_m3": 20, "spin_magnetisation_T": 0.34, "orbital_moments_μB": {"spins along c": {"Ti1": -0.011, "Ti2": -0.016, "Ti3": -0.011, "Mn1": 0.009, "Mn2": 0.01, "Co": 0.047}, "spins along b": {"Ti1": -0.013, "Ti2": -0.009, "Ti3": -0.013, "Mn1": 0.009, "Mn2": 0.01, "Co": 0.045}}}, "structure": {"cell": {"a": 3.005, "b": 4.265, "c": 8.561}, "sites": [["Ti", "1a", 0, 0, 0], ["Ti", "1c", 0, 0, 0.5], ["Ti", "2r", 0, 0.5, 0.255], ["Mn", "1f", 0.5, 0.5, 0], ["Mn", "2s", 0.5, 0, 0.247], ["Co", "1h", 0.5, 0.5, 0.5]], "relaxed_in": "r²SCAN", "starting_structure": "a calculated one from the Alexandria database"}, "ground_state": {"method": "r²SCAN", "program": "dft", "energy_above_hull_meV_per_atom": 16, "magnetic_order": "ferrimagnetic"}, "notes_on_the_results": {"notes": ["Spin–orbit coupling is added to the collinear state by second variation. In r²SCAN the spin moments within atomic spheres are Ti1 −0.89, Ti2 −0.65, Ti3 −0.78, Mn1 2.49, Mn2 1.97, Co 1.33 μB. The magnetic atoms are taken to be those of Mn1, Mn2 and Co.", "The easiest direction is c. Spins along b cost 0.0025 meV per magnetic atom more, and along a, the hardest, 0.0040. The barrier between the first two is K = 0.0148 MJ/m³, to within about 0.0061 from the k-points and how they are summed.", "In meV per magnetic atom, the energy along b less that along c is made of +0.0026 from spin–orbit coupling in second variation with smearing, −0.0005 from removing the smearing and +0.0004 from the dipolar fields between the atoms (without a sample's shape). Half the change in each element's spin–orbit energy is Ti +0.0015, Mn +0.0004, Co +0.0006. That splits what two elements cause together equally between them, and would add up to the first part if second order were exact.", "Orbital moments are means over a site's atoms, projected on orthogonalised (Löwdin) atomic orbitals, in second variation, and positive where parallel to the atom's spin.", "The dipolar part is summed over the spin density of the run without spin–orbit coupling. It leaves out each atom's field on itself, taking an atom to be all the points that lie nearest to it. With touching spheres as the atoms, it would be +0.0005 meV per magnetic atom, in place of +0.0004.", "In its projected form, r²SCAN sees the spin density only along the direction that is being tested, so a tilt of the spins away from that direction has no exchange field.", "The finest k-mesh has 3,920 points. The directions' energies are summed on it by tetrahedra, which have no smearing but converge more slowly with the k-mesh. The density, the spin and orbital moments and the elements' shares have a Gaussian smearing of 0.1 eV. The PAW data and the cutoff, of 561 eV, are the defaults of the DFT code."]}, "run_times": {"this_property": ["r²SCAN single point (8 atoms, 490 k-points, spin-polarised): 36 s on 4 vCPUs (Intel Xeon).", "NumPy and SciPy, dipolar sum over the spin density: 4 s on 4 vCPUs (Intel Xeon).", "r²SCAN single point with force-theorem magnetic anisotropy, continued from the converged state (8 atoms, 490 k-points, 3,920-point k-mesh for the non-self-consistent bands, spin-polarised): 5.7 min on 4 vCPUs (Intel Xeon).", "Together these used 25 vCPU-minutes."]}}